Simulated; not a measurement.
{"about": "The threshold displacement energy is the least kinetic energy that one atom of a crystal has to be given for a defect to be left behind. It decides which ions and electrons damage the crystal in plasma etching, ion implantation and electron microscopy, and it depends strongly on the direction of the kick.", "case": "N, bonded to 4 Al, in AlN (wurtzite structure), kicked in one direction (about 3° off [0 0 0 1], 69° from pointing at a bonded neighbour)", "series": ["Displacing N, bonded to 4 Al, in AlN (wurtzite structure), as the kick's direction (indexed in hexagonal axes) changes", "Displacing an atom X, bonded to 4 A, in crystals AX of the wurtzite structure, with the kick's direction fixed (about 3° off [0 0 0 1], 69° from pointing at a bonded neighbour), as the crystal changes"], "method": "Born–Oppenheimer molecular dynamics in r²SCAN, in VASP (plane waves to 400 eV, the PAW files Al_GW, N_GW_new, the Γ point alone, no spin, and Gaussian smearing of 0.1 eV), in a cell of 192 atoms at the lattice constants of r²SCAN. One atom of the relaxed crystal is given the kick, and our own velocity Verlet integrator moves the atoms on VASP's forces. Friction on the half of the atoms that lie farthest from the kick stands in for the rest of the crystal. A trajectory ends once every atom is back on a site of its own element, though not necessarily its first one, or once the damage has stopped changing. What is left is then relaxed, and counts as damage if an atom is still out of place and the cell lies over 0.5 eV above the perfect one. The kick is raised in strides of 20%, or more while no atom gets far, and the first stride that leaves damage is halved. Where an atom first went over 1.8 bonds and came back, at under two thirds of the threshold, the kicks 9.5% on either side are tried too.", "limits": "The nuclei are classical and start at rest, with no thermal or zero-point motion, which would blur the threshold. The electrons stay in their lowest state without spin, so excited states and doping play no part. The cell as a whole is neutral, though a vacancy and an interstitial in it can take opposite charges. Damage counts as lasting if it's still there at the end, however small the barrier to its healing, so much of it may not survive at room temperature. A stronger kick doesn't always leave more damage, and a narrow window of damage can be missed between the kicks that were tried, or below them.", "tests_of_the_method": "The cell's size, the friction and the rules for ending a trajectory were tested without DFT, on 180 thresholds in eight classical models of Si, diamond, SiC, GaN, CdTe, quartz and MgO, against longer runs in cells of about 4,000 atoms with no friction, and with the damage relaxed in both. Of the thresholds for any damage, 60% were the same and 86% within 20%, but 8% differed by over a factor of 1.5, and those for a vacancy and an interstitial did about as well. In the same models a search in steps of 9.5% found a lower window of damage in a tenth of the cases, a median 30% lower. The PAW files' errors at short range are from two free atoms' energy in r²SCAN, in VASP at 400 eV, less that with all electrons, in PySCF. Of 24 relaxed vacancy–interstitial pairs that were drawn at random (in Al2O3, AlN, GaAs, Ge, MgO, Si3N4, SiC, SiGe, SiO2), and run for 0.5 ps at about 250 K, 24 lasted. ", "lab_check": "In tetrahedral semiconductors this method passed its check against measurements. It sets r²SCAN's least threshold for a vacancy and an interstitial, over 10 to 16 directions, against one study's least threshold for each atom, as measured by irradiation with electrons: Si in Si, 10.4 against 12.9 eV (−19%, Loferski and Rappaport, Phys. Rev. 111, 432 (1958)); Ge in Ge, 9.52 against 14.5 eV (−34%, Loferski and Rappaport, Phys. Rev. 111, 432 (1958)); C in diamond, 31.1 against 35 eV (−11%, Phys. Rev. B 14, 3690 (1976)); C in SiC (3C), 18 against 21 eV (−14%, Limoge, C. R. Physique 9, 370 (2008)); As in GaAs, 10.4 against 10 eV (+4%, Barry et al., IEEE Trans. Nucl. Sci. 37, 1726 (1990)); P in InP, 10.4 against 8 eV (+30%, Massarani and Bourgoin, Phys. Rev. B 34, 2470 (1986)); Ga in GaN, 23.7 against 19 eV (+25%, IEEE Trans. Nucl. Sci. (2002)). The median error is 19%, against a pass mark of 25%. Of the 13 pairs whose measured values differ by a factor of 1.5 or more, 11 are in the right order, against a mark of 80%, and the error in their log ratios is 32% of those ratios' size, against a mark of 50%. Our rule for an empty site was changed after InP's first results had been seen. That is 7 of the 14 atoms that were planned, and the rest were left out for their cost and their little use in chips. Indium in InP wasn't among them, as its two measurements disagree (3 to 4 eV, and 6.7), but our 10.4 eV is at least 55% over both, and with 6.7 the pairs' order would just miss its mark. Our damage may be among any element and has to last only a picosecond or less, whereas a measurement is put down to one element, and sees only defects that last far longer.", "crystal_in_r²SCAN": {"name": "AlN (wurtzite structure)", "axes_in_which_directions_are_indexed_Å": {"a": [3.103, 0.0, 0.0], "b": [-1.552, 2.687, 0.0], "c": [0.0, 0.0, 4.976]}, "volume_per_atom_Å³": 10.37, "masses_Da": {"Al": 26.98, "N": 14.01}, "shortest_distance_between_the_supercell's_images_Å": 13.6, "the_struck_atom's_bonds_Å": {"Al": [1.89, 1.89, 1.89, 1.9]}, "the_struck_atom's_Bader_charge": -2.4, "mean_Bader_charges": {"Al": 2.4, "N": -2.4}}, "direction": {"name": "about 3° off [0 0 0 1], 69° from pointing at a bonded neighbour", "unit_vector": [0.052, 0.008, 0.999], "atoms_near_its_line": [{"element": "Al", "ahead_Å": 0.5, "aside_Å": 1.82}, {"element": "Al", "ahead_Å": 0.6, "aside_Å": 1.79}, {"element": "Al", "ahead_Å": 0.66, "aside_Å": 1.77}, {"element": "N", "ahead_Å": 2.5, "aside_Å": 1.78}, {"element": "N", "ahead_Å": 2.56, "aside_Å": 1.69}, {"element": "Al", "ahead_Å": 3.07, "aside_Å": 0.16}, {"element": "N", "ahead_Å": 4.97, "aside_Å": 0.26}]}, "threshold_displacement_energy_in_r²SCAN": {"for_any_lasting_damage": {"eV": 70.8, "between_eV": [67.5, 74.0]}, "for_a_vacancy_and_an_interstitial": {"eV": 70.8, "between_eV": [67.5, 74.0]}, "about": "Each is the middle of the two kicks that it lies between. The second needs an empty site: one that is left over when as many sites as possible are each given an atom of their own, within 0.8 of their shortest bond, or 0.65 for an atom of another element that has a nearer site. The second is usually sought up to three times the first, or 153 eV. The first also counts switched bonds and swapped atoms, if they cost over 0.5 eV. Either counts damage among any of the crystal's elements, and not only the struck one."}, "kicks_tried_in_r²SCAN": [{"kick_eV": 11.9, "outcome": "no damage: the crystal healed", "farthest_move_of_the_struck_atom_Å": 1.51, "most_kinetic_energy_of_another_atom_eV": 0.5, "fs": 58, "steps": 38, "drift_in_energy_as_percent_of_the_kick": 1.7}, {"kick_eV": 14.3, "outcome": "no damage: the crystal healed", "farthest_move_of_the_struck_atom_Å": 1.6, "most_kinetic_energy_of_another_atom_eV": 0.9, "fs": 57, "steps": 41, "drift_in_energy_as_percent_of_the_kick": 1.6}, {"kick_eV": 17.2, "outcome": "no damage: the crystal healed", "farthest_move_of_the_struck_atom_Å": 1.69, "most_kinetic_energy_of_another_atom_eV": 2.0, "fs": 56, "steps": 44, "drift_in_energy_as_percent_of_the_kick": 1.3}, {"kick_eV": 20.6, "outcome": "no damage: the crystal healed", "farthest_move_of_the_struck_atom_Å": 1.79, "most_kinetic_energy_of_another_atom_eV": 3.8, "fs": 90, "steps": 61, "drift_in_energy_as_percent_of_the_kick": 1.6}, {"kick_eV": 24.8, "outcome": "no damage: the crystal healed", "farthest_move_of_the_struck_atom_Å": 1.88, "most_kinetic_energy_of_another_atom_eV": 6.7, "fs": 102, "steps": 69, "drift_in_energy_as_percent_of_the_kick": 1.2}, {"kick_eV": 29.7, "outcome": "no damage: the crystal healed", "farthest_move_of_the_struck_atom_Å": 1.95, "most_kinetic_energy_of_another_atom_eV": 10.1, "fs": 98, "steps": 70, "drift_in_energy_as_percent_of_the_kick": 1.6}, {"kick_eV": 35.7, "outcome": "no damage: the crystal healed", "farthest_move_of_the_struck_atom_Å": 2.02, "most_kinetic_energy_of_another_atom_eV": 14.1, "fs": 114, "steps": 87, "drift_in_energy_as_percent_of_the_kick": 0.6}, {"kick_eV": 42.8, "outcome": "no damage: the crystal healed", "farthest_move_of_the_struck_atom_Å": 2.08, "most_kinetic_energy_of_another_atom_eV": 19.3, "fs": 66, "steps": 69, "drift_in_energy_as_percent_of_the_kick": 0.4}, {"kick_eV": 51.4, "outcome": "no damage: the crystal healed", "farthest_move_of_the_struck_atom_Å": 2.15, "most_kinetic_energy_of_another_atom_eV": 25.2, "fs": 116, "steps": 101, "drift_in_energy_as_percent_of_the_kick": 0.5}, {"kick_eV": 61.6, "outcome": "no damage: the crystal healed", "farthest_move_of_the_struck_atom_Å": 2.38, "most_kinetic_energy_of_another_atom_eV": 32.6, "fs": 129, "steps": 102, "drift_in_energy_as_percent_of_the_kick": 0.2}, {"kick_eV": 67.5, "outcome": "no damage: the crystal healed", "farthest_move_of_the_struck_atom_Å": 2.5, "most_kinetic_energy_of_another_atom_eV": 36.7, "fs": 322, "steps": 201, "drift_in_energy_as_percent_of_the_kick": 0.6}, {"kick_eV": 74.0, "outcome": "damage (empty sites: 1 N; atoms between sites or sharing one: 2 N)", "farthest_move_of_the_struck_atom_Å": 3.81, "most_kinetic_energy_of_another_atom_eV": 41.6, "stored_energy_eV": 9.61, "fs": 657, "steps": 311, "drift_in_energy_as_percent_of_the_kick": 0.2}], "course_of_the_weakest_damaging_kick_in_r²SCAN": {"kick_eV": 74.0, "columns": ["fs", "the struck atom's distance from its site, Å", "its kinetic energy, eV", "the cell's potential energy, eV"], "rows": [[2.47, 0.78, 70.67, 3.34], [3.54, 1.11, 67.93, 6.04], [5.37, 1.65, 58.21, 15.49], [7.75, 2.2, 12.54, 51.86], [11.95, 2.13, 13.32, 22.36], [17.16, 1.95, 11.39, 25.03], [25.91, 2.27, 5.88, 44.59], [38.98, 2.77, 0.78, 47.09], [60.11, 3.32, 0.79, 53.14], [86.79, 3.55, 0.31, 45.86], [131.58, 3.58, 1.02, 41.19], [195.49, 3.5, 0.34, 37.24], [292.02, 3.7, 0.09, 32.14], [438.84, 3.65, 0.07, 23.71], [657.18, 3.54, 0.11, 17.12]], "highest_potential_energy": {"eV": 54.25, "as_percent_of_the_kick": 73, "fs": 55.0, "the_struck_atom's_distance_from_its_site_Å": 3.22}, "most_kinetic_energy_of_another_atom": {"element": "Al", "eV": 41.6, "fs": 10.6}, "closest_approaches_Å": {"Al–Al": 1.86, "Al–N": 0.97, "N–N": 1.27}, "error_of_the_PAW_files_for_two_free_atoms_that_close_as_percent_of_the_kick": {"Al–N": 0.9, "N–N": 0.1}}, "what_it_leaves_in_r²SCAN": {"kick_eV": 74.0, "the_struck_atom_ends": "sharing a site of N with an atom of N, 3.6 Å from its start", "empty_sites": [{"element": "N", "from_the_struck_atom's_site_Å": 0.0}], "atoms_out_of_place": 2, "those_atoms": [{"atom": "the struck N (number 2)", "moved_Å": 3.64, "nearest_site": "N", "from_that_site_Å": 0.83, "from_the_nearest_empty_site_or_its_periodic_image_Å": 3.64, "shares_that_site_with_number": 23, "neighbours_Å": [["N", 1.52], ["Al", 1.77], ["Al", 1.88], ["Al", 1.91]]}, {"atom": "another N (number 23)", "moved_Å": 0.8, "nearest_site": "N", "from_that_site_Å": 0.8, "from_the_nearest_empty_site_or_its_periodic_image_Å": 4.77, "shares_that_site_with_number": 2, "neighbours_Å": [["N", 1.52], ["Al", 1.77], ["Al", 1.88], ["Al", 1.89]]}], "atoms_that_took_a_like_atom's_site": 0, "stored_energy_eV": 9.61, "stored_as_percent_of_the_kick": 13}, "energies_by_method": {"about": "Single points in VASP, without spin, on the r²SCAN structures from the kick of 74.0 eV, each less the perfect cell's energy in the same method. They show how far the methods agree on the energies behind the threshold, and aren't thresholds themselves.", "potential_energy_of_its_highest_frame": {"r²SCAN": {"eV": 54.25}, "PBEsol": {"eV": 50.48, "percent_over_r²SCAN": -7.0}, "RPBE": {"eV": 51.99, "percent_over_r²SCAN": -4.2}, "HSE06": {"eV": 53.76, "percent_over_r²SCAN": -0.9}, "with_other_settings": {"r²SCAN on four k-points": {"eV": 54.3, "percent_over_r²SCAN": 0.1}, "r²SCAN at 900 eV, with the PAW files Al_GW, N_h_GW": {"eV": 54.34, "percent_over_r²SCAN": 0.2}}, "the_methods_agree_on_its_sign": true}, "energy_stored_in_the_relaxed_damage": {"r²SCAN": {"eV": 9.61}, "PBEsol": {"eV": 8.81, "percent_over_r²SCAN": -8.3}, "RPBE": {"eV": 9.16, "percent_over_r²SCAN": -4.7}, "HSE06": {"eV": 9.3, "percent_over_r²SCAN": -3.2}, "with_other_settings": {"r²SCAN on four k-points": {"eV": 9.63, "percent_over_r²SCAN": 0.2}, "r²SCAN at 900 eV, with the PAW files Al_GW, N_h_GW": {"eV": 9.61, "percent_over_r²SCAN": 0.0}}, "the_methods_agree_on_its_sign": true}, "spin": "In r²SCAN, a start from parallel moments on the atoms around the damage finds no lower state with spin."}, "projectiles_from_r²SCAN's_threshold_for_any_damage": {"about": "The least energy with which each could hand a free atom of this element 70.8 eV, in one head-on collision. These aren't a real ion's thresholds: it loses energy on its way in and pushes on several atoms at once, but in a compound can hand on more by way of another element's atom.", "ions_eV": {"H": 283.0, "He": 102.0, "B": 72.0, "F": 72.5, "Ar": 92.1, "As": 133.0, "Xe": 203.0}, "electron_keV": 339.0}, "structures": {"about": "Lengths are in Å, positions are Cartesian, and atoms are counted from 0.", "primitive_cell": {"symbols": ["Al", "Al", "N", "N"], "cell": [[3.1032, 0.0, 0.0], [-1.5516, 2.6875, 0.0], [0.0, 0.0, 4.9755]], "positions": [[0.0, 1.7916, 4.9638], [1.5516, 0.8958, 2.4761], [0.0, 1.7916, 1.8864], [1.5516, 0.8958, 4.3742]]}, "struck_atom_of_the_primitive_cell": 2, "supercell_in_primitive_vectors": [[3, 3, -2], [-3, -3, -2], [1, 5, 0]], "struck_atom_of_the_supercell": {"number": 2, "starts_at": [-3.103, -3.583, -8.065]}, "supercell_after_the_kick_of_74.0_eV": {"symbols": ["Al", "Al", "N", "N", "Al", "Al", "N", "N", "Al", "Al", "N", "N", "Al", "Al", "N", "N", "Al", "Al", "N", "N", "Al", "Al", "N", "N", "Al", "Al", "N", "N", "Al", "Al", "N", "N", "Al", "Al", "N", "N", "Al", "Al", "N", "N", "Al", "Al", "N", "N", "Al", "Al", "N", "N", "Al", "Al", "N", "N", "Al", "Al", "N", "N", "Al", "Al", "N", "N", "Al", "Al", "N", "N", "Al", "Al", "N", "N", "Al", "Al", "N", "N", "Al", "Al", "N", "N", "Al", "Al", "N", "N", "Al", "Al", "N", "N", "Al", "Al", "N", "N", "Al", "Al", "N", "N", "Al", "Al", "N", "N", "Al", "Al", "N", "N", "Al", "Al", "N", "N", "Al", "Al", "N", "N", "Al", "Al", "N", "N", "Al", "Al", "N", "N", "Al", "Al", "N", "N", "Al", "Al", "N", "N", "Al", "Al", "N", "N", "Al", "Al", "N", "N", "Al", "Al", "N", "N", "Al", "Al", "N", "N", "Al", "Al", "N", "N", "Al", "Al", "N", "N", "Al", "Al", "N", "N", "Al", "Al", "N", "N", "Al", "Al", "N", "N", "Al", "Al", "N", "N", "Al", "Al", "N", "N", "Al", "Al", "N", "N", "Al", "Al", "N", "N", "Al", "Al", "N", "N", "Al", "Al", "N", "N", "Al", "Al", "N", "N", "Al", "Al", "N", "N"], "cell": [[4.6548, 8.0624, -9.9511], [-4.6548, -8.0624, -9.9511], [-4.6548, 13.4373, 0.0]], "positions": [[-3.08, -3.56, -5.0], [-1.48, -4.49, -7.44], [-0.62, -2.33, -5.72], [-1.64, -4.63, -5.58], [-4.71, -0.87, -4.97], [-3.11, -1.73, -7.44], [-4.66, -0.9, -8.08], [-3.23, -1.77, -5.58], [-6.22, 1.8, -4.99], [-4.66, 0.9, -7.47], [-6.21, 1.79, -8.06], [-4.69, 0.91, -5.58], [-7.77, 4.46, -4.99], [-6.21, 3.58, -7.48], [-7.76, 4.48, -8.08], [-6.22, 3.59, -5.58], [-1.55, -0.89, -9.98], [0.0, -1.79, -12.46], [-1.55, -0.89, -13.05], [0.0, -1.79, -10.57], [-1.58, -0.88, -5.03], [-0.03, -1.77, -7.44], [-1.59, -0.89, -8.1], [0.16, -1.02, -5.72], [-1.55, -0.9, -0.03], [0.0, -1.8, -2.54], [-1.55, -0.9, -3.11], [0.0, -1.79, -0.63], [-3.1, 1.79, -9.96], [-1.55, 0.9, -12.46], [-3.1, 1.79, -13.05], [-1.55, 0.9, -10.57], [-3.15, 1.82, -4.97], [-1.56, 0.9, -7.45], [-3.11, 1.79, -8.07], [-1.64, 0.97, -5.57], [-3.1, 1.79, -0.02], [-1.56, 0.89, -2.52], [-3.12, 1.8, -3.07], [-1.55, 0.9, -0.61], [-4.67, 4.48, -4.98], [-3.11, 3.58, -7.47], [-4.66, 4.48, -8.06], [-3.12, 3.6, -5.57], [-4.66, 4.48, -0.01], [-3.11, 3.58, -2.49], [-4.66, 4.48, -3.09], [-3.1, 3.59, -0.6], [-6.25, 7.08, -4.97], [-4.65, 6.27, -7.47], [-6.21, 7.18, -8.07], [-4.66, 6.26, -5.58], [0.0, 1.78, -9.95], [1.54, 0.89, -12.44], [0.0, 1.79, -13.05], [1.55, 0.9, -10.56], [-0.01, 1.76, -5.01], [1.55, 0.87, -7.45], [0.0, 1.78, -8.05], [1.64, 1.02, -5.57], [0.0, 1.78, -0.02], [1.56, 0.91, -2.49], [0.0, 1.78, -3.09], [1.56, 0.9, -0.6], [0.0, 1.79, 4.96], [1.55, 0.89, 2.47], [0.01, 1.8, 1.88], [1.52, 0.85, 4.36], [-1.55, 4.47, -9.95], [0.01, 3.58, -12.45], [-1.54, 4.48, -13.04], [0.0, 3.58, -10.55], [-1.55, 4.47, -4.99], [0.0, 3.57, -7.46], [-1.55, 4.47, -8.06], [0.0, 3.58, -5.57], [-1.55, 4.48, -0.02], [0.0, 3.57, -2.52], [-1.55, 4.47, -3.09], [0.0, 3.58, -0.6], [-3.1, 7.17, -9.96], [-1.55, 6.27, -12.44], [-3.1, 7.17, -13.04], [-1.55, 6.27, -10.54], [-3.09, 7.14, -4.99], [-1.55, 6.26, -7.47], [-3.1, 7.16, -8.06], [-1.55, 6.26, -5.58], [-3.11, 7.16, -0.01], [-1.55, 6.26, -2.5], [-3.1, 7.15, -3.09], [-1.55, 6.27, -0.6], [-4.64, 9.86, -9.98], [-3.1, 8.96, -12.45], [-4.65, 9.86, -13.04], [-3.09, 8.95, -10.56], [-4.71, 9.63, -4.93], [-3.1, 8.96, -7.48], [-4.64, 9.84, -8.12], [-3.1, 8.93, -5.57], [-4.65, 9.85, -0.02], [-3.09, 8.94, -2.48], [-4.65, 9.81, -3.06], [-3.1, 8.95, -0.59], [1.55, 4.48, -9.96], [3.09, 3.57, -12.43], [1.56, 4.48, -13.05], [3.1, 3.58, -10.54], [1.55, 4.48, -5.0], [3.1, 3.58, -7.48], [1.55, 4.48, -8.06], [3.12, 3.63, -5.58], [1.55, 4.48, -0.1], [3.11, 3.59, -2.51], [1.55, 4.48, -3.09], [3.1, 3.59, -0.6], [0.0, 7.16, -9.96], [1.55, 6.27, -12.46], [-0.01, 7.17, -13.03], [1.55, 6.27, -10.56], [0.0, 7.17, -4.99], [1.55, 6.27, -7.48], [0.0, 7.17, -8.06], [1.55, 6.28, -5.58], [-0.01, 7.17, -0.02], [1.55, 6.28, -2.52], [0.0, 7.17, -3.09], [1.55, 6.27, -0.61], [-1.55, 9.86, -9.96], [-0.01, 8.96, -12.44], [-1.56, 9.86, -13.04], [0.0, 8.96, -10.54], [-1.56, 9.86, -4.98], [0.0, 8.96, -7.47], [-1.55, 9.85, -8.06], [0.0, 8.96, -5.58], [-1.55, 9.85, -0.01], [0.0, 8.96, -2.51], [-1.55, 9.85, -3.09], [0.0, 8.96, -0.61], [-3.1, 12.54, -9.98], [-1.55, 11.64, -12.45], [-3.11, 12.54, -13.04], [-1.54, 11.64, -10.57], [-2.93, 12.7, -4.93], [-1.56, 11.65, -7.48], [-3.08, 12.53, -8.11], [-1.51, 11.65, -5.57], [-3.1, 12.54, -0.03], [-1.53, 11.64, -2.48], [-3.07, 12.55, -3.06], [-1.54, 11.64, -0.59], [3.1, 7.17, -5.0], [4.65, 6.27, -7.49], [3.11, 7.17, -8.08], [4.65, 6.28, -5.59], [1.55, 9.86, -4.99], [3.1, 8.96, -7.48], [1.56, 9.86, -8.07], [3.1, 8.96, -5.59], [0.03, 12.55, -4.99], [1.55, 11.64, -7.48], [0.01, 12.54, -8.06], [1.57, 11.65, -5.58], [0.01, 12.54, -0.01], [1.56, 11.65, -2.5], [0.01, 12.54, -3.09], [1.56, 11.65, -0.6], [-1.56, 15.22, -9.95], [0.0, 14.33, -12.44], [-1.56, 15.21, -13.03], [0.0, 14.33, -10.55], [-1.5, 15.3, -4.98], [0.0, 14.34, -7.47], [-1.55, 15.23, -8.06], [0.01, 14.34, -5.57], [-1.55, 15.23, -0.01], [0.01, 14.33, -2.49], [-1.53, 15.24, -3.07], [0.0, 14.33, -0.6], [3.11, 12.55, -4.99], [4.63, 11.63, -7.46], [3.12, 12.55, -8.07], [4.66, 11.65, -5.59], [1.54, 15.24, -4.98], [3.1, 14.34, -7.47], [1.55, 15.23, -8.06], [3.07, 14.34, -5.58], [0.0, 17.94, -4.99], [1.55, 17.02, -7.48], [0.0, 17.92, -8.08], [1.54, 17.03, -5.58]]}}, "run_times": ["r²SCAN relaxation of the crystal's own cell in VASP (4 atoms): 152 s on 16 vCPUs (AMD EPYC).", "r²SCAN relaxation in VASP (192 atoms): 299 s on 32 vCPUs (Intel Xeon).", "a leg of a r²SCAN trajectory in VASP, 25 runs (192 atoms): 458 to 3,740 s each on 32 vCPUs (AMD EPYC, Intel Xeon).", "r²SCAN relaxation after a trajectory, in VASP (192 atoms): 576 s on 32 vCPUs (Intel Xeon).", "single points in VASP (r²SCAN, PBEsol, RPBE), 3 runs (192 atoms): 187 to 305 s each on 32 vCPUs (AMD EPYC, Intel Xeon).", "single point in VASP (r²SCAN), 7 runs (192 atoms): 164 to 478 s each on 32 vCPUs (AMD EPYC, Intel Xeon).", "single points in VASP (r²SCAN, HSE06), 3 runs (192 atoms): 663 to 756 s each on 32 vCPUs (AMD EPYC, Intel Xeon).", "r²SCAN single point in VASP, with Bader's charges by critic2 (192 atoms): 220 s on 32 vCPUs (AMD EPYC)."]}